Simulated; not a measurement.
{"formula": "Ba2La2ZnW2O12", "space_group": "R-3", "property": "large polarons", "method": {"name": "r²SCAN, by Fröhlich's model and Feynman's solution of it, from the band masses, the Born charges and the vibrations at Γ", "program": "dft", "known_error": "In our tests on six simple semiconductors and halides, the electrons' coupling lay within 20% of the value that follows from measurements in five (listed by Devreese, arXiv:cond-mat/0004497) and was half of it in CuCl (whose measured phonon we took from memory), and holes, edges of d or f bands and compounds of Pb, Bi or Po weren't tested."}, "notes": ["Spin–orbit coupling is left out. Where the edge is made of the p, d or f levels of W, it can change a mass severalfold, and the other values change with the mass.", "Masses are in electron masses, at the polar phonons' energy from each band edge, and α is the Fröhlich coupling. The model leaves out short-range forces, which can trap a carrier whatever its α.", "Here k is in the reciprocal vectors of the cell that is given.", "The remaining notes are on the crystal's structure and ground state.", "In a wide-gap oxide of Ti, V, Nb, Ta, Mo or W, the gap in r²SCAN is typically 0 to 15% below the measured edge of absorption, by our tests."], "structure": {"cell": {"a": 5.698, "c": 27.456}, "sites": [["Ba", "6c", 0, 0, 0.1338], ["La", "6c", 0, 0, 0.293], ["Zn", "3a", 0, 0, 0], ["W", "6c", 0, 0, 0.4185], ["O", "18f", 0.0084, 0.4662, 0.1175], ["O", "18f", 0.0283, 0.4476, 0.2949]], "relaxed_in": "r²SCAN", "starting_structure": "a calculated one from the Open Quantum Materials Database"}, "values": {"electron_frohlich_coupling": 5.78, "electron_polaron_binding_meV": null, "electron_polaron_mass_m_e": null, "hole_frohlich_coupling": null, "hole_polaron_binding_meV": null, "hole_polaron_mass_m_e": null, "mean_longitudinal_polar_phonon_meV": 59}, "ground_state": {"method": "r²SCAN", "program": "dft", "energy_above_hull_meV_per_atom": 4, "magnetic_order": "none"}, "notes_on_the_results": {"notes": ["ε∞ is 4.59 and ε₀ is 26.6, and 1/ε∞ − 1/ε₀, as a mean over directions, is 0.181. The longitudinal polar modes that screen most lie between 26 and 94 meV. One mean stands for them only roughly.", "Electrons, at a point near k = (0, 0.52, 0.17): the conductivity mass is 2.8, and α uses ⟨√m⟩² = 4.0. Summed over the polar modes, α is 5.78, and with a mean phonon of 58 meV the length √(ħ/2mω) is 4.1 Å. The polaron is bound by 372 meV, and its mass is 100. With the band's anisotropy, the coupling is taken to add to the polaron's mass as α = 8.15 would in a round band. By direction and band, the masses run from about 1.4 to 36 or more, so one mass stands for them only roughly. The polaron's binding and mass count as no value, since so strongly coupled a carrier may well trap itself and hop, which a large polaron's model doesn't describe. Another valley at the zone-boundary point k = (0, 0, 1.5), 0.12 eV further from the gap, is left out.", "Holes, at the zone-boundary point k = (0.5, 0, 0.5): the conductivity mass is 0.39, and α uses ⟨√m⟩² = 7.0. Summed over the polar modes, α is 7.59, and with a mean phonon of 58 meV the length √(ħ/2mω) is 3.1 Å. The polaron is bound by 526 meV, and its mass is 7.4. By direction and band, the masses run from about 0.89 to 35 or more, so one mass stands for them only roughly. The polaron's binding and mass are unsure, since so strongly coupled a carrier may well trap itself and hop, which a large polaron's model doesn't describe. None of these numbers for the holes counts as a value, since in some directions their band turns back short of the energy at which its mass is fitted, which can make the conductivity mass several times too light, and since in r²SCAN another valley at the zone-boundary point k = (0, 0.5, 1), or a flat stretch of the band, lies within 0.05 eV of their edge, and the model leaves that out."]}, "run_times": {"this_property": ["r²SCAN DFPT Γ-point phonons, permittivity and Born charges with their ground state (19 atoms, 32 k-points, 32-point k-mesh for the density and further k-points of its own for the field's response): 29 s on 16 vCPUs (AMD EPYC).", "r²SCAN single point with band energies, 2 runs (19 atoms, 32 k-points): 10 s (bands at 189 k-points) and 17 s (bands at 393 k-points) on 16 vCPUs (AMD EPYC).", "r²SCAN single point with band energies, 6 runs (19 atoms, 32 k-points): from 7 s (bands at 1 k-point) to 9 s (bands at 9 k-points) on 4 vCPUs (AMD EPYC), summing to 47 s.", "Together these used 18 vCPU-minutes."]}}